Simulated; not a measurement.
{"formula": "BaPd2S4", "space_group": "P2_1/m", "property": "point defect", "of": {"defect": "Ba vacancy"}, "method": {"name": "HSE06 supercell at one k-point, with the atoms held where r²SCAN left them after a search in PBEsol, and corrected for its size", "program": "VASP 6.6.1, with our DFT code for the band gap and the permittivities, and pydefect 0.10.1 for the correction", "known_error": "This sort of defect wasn't checked systematically, but donors' levels deeper than 0.1 eV were 0.3 eV from measured ones on average, and anion vacancies' 0.5 eV."}, "notes": ["Charges from +2 to −2 were calculated, in a supercell of 56 atoms whose images lie 10.5 Å apart. There, at one mean-value k-point, away from Γ, VASP relaxed ten defect structures with PBEsol, and then, with r²SCAN, the best at each charge that the defect held. A relaxation stops, often at its first step in the second functional, once it is predicted to gain under 4 meV more in the first or 8 meV in the second, and that gain is counted. One that runs out of steps may have up to 50 meV left. The size correction (after Kumagai and Oba) uses a static permittivity of 12.5 to 15.5 by axis."], "caution": "Some of these results are doubtful; see the notes after them.", "structure": {"cell": {"a": 6.753, "b": 6.82, "c": 7.269, "beta": 110.05}, "sites": [["Ba", "2e", 0.285, 0.25, 0.4945], ["Pd", "2a", 0, 0, 0], ["Pd", "2e", 0.517, 0.25, 0.0109], ["S", "2e", 0.0263, 0.25, 0.7876], ["S", "2e", 0.7964, 0.25, 0.5094], ["S", "4f", 0.3675, 0.0046, 0.1443]], "relaxed_in": "r²SCAN", "starting_structure": "a calculated one from the Materials Project"}, "values": {"stable_charges": null, "transition_levels": null}, "ground_state": {"method": "r²SCAN", "program": "our DFT code", "energy_above_hull_meV_per_atom": 0, "magnetic_order": "none"}, "notes_on_the_results": {"notes": ["VASP then ran HSE06 on two of the defect's structures and on the perfect cell, with the atoms held. Those are the states that were stable in r²SCAN or might become so, and the hybrid hasn't tested any other charge. The valence-band top is the perfect cell's highest level, moved by r²SCAN's step from its k-point to the true top, and the gap of 1.8 eV is HSE06's by our DFT code.", "Its levels in HSE06 aren't settled, since not every run finished soundly.", "Counting from the valence-band top, the study from r²SCAN's energies, in the same gap, has (0/−1) not settled; (−1/−2) not settled. Not all of that study's levels are settled.", "These further numbers aren't settled. HSE06 has only a state at a charge of −2, and so no level.", "The remaining notes are on the crystal's structure and ground state.", "At its size, the gap in r²SCAN is typically 20 to 40% too narrow, by our tests, and can be under half the real one."]}, "run_times": {"this_property": ["Our DFT code, r²SCAN single point (14 atoms, 36 k-points): 8 s on 4 vCPUs (AMD EPYC).", "Our DFT code, HSE06 single point with band energies (14 atoms, 48 k-points, bands at 3 k-points): 3.5 min on 16 vCPUs (AMD EPYC).", "Our DFT code, r²SCAN single point with band energies (14 atoms, 72 k-points, bands at 4 k-points): 13 s on 4 vCPUs (AMD EPYC).", "Our DFT code, r²SCAN DFPT Γ-point phonons, permittivity and Born charges with their ground state (14 atoms, 72 k-points, further k-points of its own for the field's response): 58 s on 16 vCPUs (AMD EPYC).", "pydefect, finite-size charge corrections, 11 runs: 2 s each on 4 vCPUs (AMD EPYC), summing to 22 s.", "Its runs, timed or not, include those on the perfect crystal, and the semilocal search for the defect's structures."]}}